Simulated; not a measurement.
{"material": "amorphous Ta₀.₆Ge₀.₄O₂.₃ on Ge₇Sn", "family": "amorphous insulators on silicon, germanium and other cubic channels", "design": {"channel": "Ge7Sn", "host": "Ta", "guest": "Ge", "share": 0.4, "nitrogen": 0}, "what": "band alignment of amorphous Ta₀.₆Ge₀.₄O₂.₃ and Ge₇Sn(001), as the mean of 10 stacks", "method": "A stack is periodic, with two abrupt interfaces on Ge₇Sn(001), and has no native oxide, interlayer, hydrogen or fixed charge. The insulator has just enough extra anions to take the electrons of the faces' cut bonds. The channel is an unstrained, ordered cell of eight atoms, and not a random alloy. The insulator was melted and quenched between the faces by the learned potential PET-MAD, with every mass set to 25 u, under restraints that keep the channel whole, its back bonds free of anions, the anions apart and the film unpolarised. Then r²SCAN relaxed it for up to about eight steps at one k-point, with the channel's inner planes held, and lined up the two sides by the potentials at their atoms. The insulator's edges are medians over 6 cells of the glass alone, which PET-MAD quenched and r²SCAN relaxed. They are from PBE0 with 1/ε∞ of exact exchange, in one snapshot of PET-MAD's zero-point and 300 K vibrations. The channel's edges are HSE06's at r²SCAN's lattice, with the valence edge raised as spin–orbit coupling raises r²SCAN's. The code is our DFT code, but for the channel's lattice and spin–orbit shift and the glass's ε∞, which are VASP's. The optical permittivity is from r²SCAN in VASP.", "check_against_measurements": {"summary": "This method failed its check, against internal photoemission from one group on 12 channels and photoemission from seven groups on silicon. Between channels, a change in the insulator's conduction edge over the channel's valence edge was 0.68 eV off (root mean square), where 0.5 was allowed and predicting no change gives 0.70. A change of insulator was 0.69 eV off for electrons, against 0.64, and 0.87 for holes, against 0.92. Without silica, both were about twice as far off as predicting no change. Against internal photoemission, the conduction edges of insulators other than silica lay 0.5 eV too low on silicon, on average, and 0.5 eV too high on germanium. Barriers for holes were 0.7 eV too high on average, and Al₂O₃'s and HfO₂'s on silicon 0.9 to 2.3 eV too high. Nine of the alloy channels weren't compared, SiGe among them. The channel's gap, which the barrier for electrons subtracts, is unchecked, as are the density, the permittivity and the bonds.", "properties": {}}, "caveats": ["The potential feels no long-range field, and it sets where the ions near the interface end up, and so the interface's dipole. Melting eight pairs again in r²SCAN moved their mean barriers by up to 0.7 eV, and the standard errors leave that out.", "A stack has a gap if r²SCAN gives it over 0.3 eV at its one k-point. The others are averaged in, and the mean is unsound if they are the majority.", "By our own rule, a cell is partly crystallised if its cations' strongest Bragg peak is over half a perfect crystal's. Glassy ones have 0.15 to 0.4 of it, and some lie between.", "The hybrid's gaps of these glasses can miss those of real films by about 2 eV either way. Silica's is 9.9 eV against a measured 8.9 (Afanas'ev and Stesmans, 2000)."], "caution": "Some of these results are doubtful; see the notes after them.", "percent_of_stacks_with_a_gap": 90.0, "channel_gap_ev": 0.019, "values": {"electron_barrier_ev": 2.188, "hole_barrier_ev": 4.051, "insulator_gap_ev": 6.258, "density_g_cm3": 5.587, "optical_permittivity": 3.335}, "standard_errors_of_sampling": {"electron_barrier_ev": 0.112, "hole_barrier_ev": 0.101, "insulator_gap_ev": 0.09, "density_g_cm3": 0.075, "optical_permittivity": 0.034}, "standard_deviation_between_stacks_ev": 0.293, "with_the_glass_edges_from": {"r2scan": {"electron_barrier_ev": 1.332, "hole_barrier_ev": 2.78}, "hse06": {"electron_barrier_ev": 1.684, "hole_barrier_ev": 3.523}, "dielectric_dependent_pbe0_at_rest": {"electron_barrier_ev": 2.24, "hole_barrier_ev": 4.205}}, "partly_crystallised_but_counted_with_the_rest": {"stacks": "0 of 10", "cells_of_the_glass": "0 of 6"}, "definitions": "The barrier for holes is the channel's valence edge less the insulator's, and that for electrons is the insulator's conduction edge less the channel's. By our own rule, the glass's valence edge passes over one filled level for every 20 anions, which in oxides usually puts it 0.2 to 0.7 eV under the highest, and with nitrogen can put it further. Its conduction edge passes over up to as many empty levels that are spread over fewer than ten atoms.", "notes_on_the_results": {"caveats": ["The channel has next to no gap in this calculation, and any that the real one has would lower the barrier for electrons."]}, "run_times": ["r²SCAN and HSE06 on the channel's crystal in our DFT code (8 atoms): 55 s on 16 vCPUs (Intel Xeon).", "melt, quench and vibrations of the glass with PET-MAD, 6 runs (99 atoms): 1,919 to 2,270 s each on 4 vCPUs (AMD EPYC).", "r²SCAN relaxation of the glass in our DFT code, 6 runs (99 atoms): 188 to 647 s each on 16 vCPUs (AMD EPYC, Intel Xeon).", "levels of the glass in our DFT code, once with HSE06 and twice with dielectric-dependent PBE0, 6 runs (99 atoms): 262 to 554 s each on 16 vCPUs (AMD EPYC, Intel Xeon).", "melt and quench of the insulator on the channel with PET-MAD, 10 runs (236 atoms): 943 to 2,029 s each on 16 vCPUs (AMD EPYC).", "r²SCAN relaxation of the stack in our DFT code, 10 runs (236 atoms): 318 to 1,312 s each on 16 vCPUs (AMD EPYC, Intel Xeon)."]}